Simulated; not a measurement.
{"formula": "BaAg2SnTeS3", "space_group": "P1", "property": "refractive index and optical absorption", "method": {"name": "r²SCAN+rVV10 by independent particles, moved to HSE06's gap, without excitons, local fields, phonons or spin–orbit coupling", "program": "dft", "known_error": "In our tests on 54 crystals with direct gaps over 1.2 eV, it missed the refractive index measured below the gap by 3% on average, while Abbe numbers were about a quarter too high, and absorption near the edge was often only half the measured."}, "notes": ["If p, d or f levels of Te form a band edge, spin–orbit coupling mixes them, which can brighten a weak or forbidden transition, though not one that parity forbids, and can shrink the spread between polarisations.", "The onsets share the error of HSE06's gap. In our tests on 80 compounds of Cu or Ag, HSE06 missed the measured gap by 0.35 eV on average, and was usually too narrow.", "Coordinates of k are in the reciprocal axes of the conventional cell.", "The remaining notes are on the crystal's structure and ground state.", "r²SCAN+rVV10 puts Cu's and Ag's filled d levels too high, so such a compound's gap is typically 0.6 to 1.1 eV too narrow, and can close."], "caution": "Some of these results are doubtful; see the notes after them.", "structure": {"cell": {"a": 6.389, "b": 6.461, "c": 6.669, "alpha": 112.55, "beta": 114.4, "gamma": 99.25}, "sites": [["Ag", "1a", 0, 0, 0], ["Ag", "1a", 0.3959, 0.3337, 0.018], ["Ba", "1a", 0.2113, 0.6538, 0.5408], ["Sn", "1a", 0.661, 0.1116, 0.4729], ["Te", "1a", 0.0372, 0.5102, 0.9189], ["S", "1a", 0.2908, 0.143, 0.4709], ["S", "1a", 0.6545, 0.1035, 0.1055], ["S", "1a", 0.7195, 0.7677, 0.5132]], "relaxed_in": "r²SCAN+rVV10", "starting_structure": "a calculated one from the Open Quantum Materials Database"}, "values": {"refractive_index_at_long_wavelengths": 2.6, "electronic_permittivity": 6.78, "refractive_index_at_589_nm": 2.9, "refractive_index_at_589_nm_by_polarisation": {"at 34° from a": 2.7, "at 26° from b": 2.93, "at 43° from c": 3.07}, "birefringence_at_long_wavelengths": 0.209, "birefringence_at_589_nm": 0.368, "abbe_number": null, "onset_of_direct_absorption_at_1_per_μm_eV": 2.17, "onset_above_band_gap_eV": 0.86, "onset_of_direct_absorption_at_10_per_μm_eV": 2.76, "direct_absorption_at_589_nm_per_μm": 0.76, "efficiency_of_an_ideal_solar_cell_0.5_μm_thick_by_direct_absorption_percent": 13.8}, "ground_state": {"method": "r²SCAN+rVV10", "program": "dft", "energy_above_hull_meV_per_atom": 56, "magnetic_order": "none"}, "notes_on_the_results": {"notes": ["Every transition is moved up by 0.57 eV, which makes the least direct gap 1.48 eV, as in HSE06. The band gap in HSE06 is 1.31 eV, and without phonons nothing is absorbed between the two.", "The transition across r²SCAN+rVV10's least direct gap, at the zone-boundary point k = (0.5, 0.5, −0.5), is weak: its Kane energy 2|p|²/m is 0.08 eV, as a mean over polarisations. The first transition at that point whose mean Kane energy is 1 eV or more lies 1.53 eV higher.", "Direct absorption that is under 1 per μm, but can still matter in a thick piece, begins at the least direct gap of 1.48 eV.", "Some polarisation reaches 1 per μm at 2.01 eV, and at 2.45 eV all of them do, a spread of 0.44 eV. The first polarisation lies at 30° from c and the last at 27° from a, 72° apart.", "Up to 8 eV, the mean ε₂, smoothed, has peaks of 7.6 at 3.7 eV and 8.4 at 6.0 eV.", "Light of 589 nm lies above the direct gap, so the index there is the real part of a complex one, which we haven't tested and which can change fast with the wavelength. The mean index rises by 0.2776 from 656 to 486 nm, for an Abbe number of 6.9, which doesn't count, since the crystal absorbs at or near those wavelengths.", "Sunlight (AM1.5G) offers 35.5 mA/cm² above the band gap of 1.31 eV, of which a film 500 nm thick on a mirror, with no reflection at its front, absorbs 15.0 by direct transitions. With only the radiative loss of a perfect absorber with that gap, a film's efficiency would be 13.8%."]}, "run_times": {"this_property": ["HSE06 single point with band energies (8 atoms, 80 k-points, bands at 2 k-points): 38 s on 16 vCPUs (AMD EPYC).", "r²SCAN+rVV10 single point with independent-particle optics, 2 runs (8 atoms, 180 k-points): 30 s (1 k-point for the optics, 18 empty bands) and 2.5 min (44 empty bands) on 16 vCPUs (AMD EPYC).", "Together these used 58 vCPU-minutes."]}}